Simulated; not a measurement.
{"formula": "YBiO2Se", "space_group": "P2_1/m", "property": "effective masses", "method": {"name": "r²SCAN without spin–orbit coupling or phonons, as the bare bands' conductivity masses, averaged over each edge's carriers at 300 K", "program": "The DFT code and BoltzTraP2 26.3.1", "known_error": "Without spin–orbit coupling, masses in compounds of Tl, Pb, Bi, Po or At can be far off, and in our tests on two lead chalcogenides were about four times the measured ones or more."}, "notes": ["A carrier's mass is the harmonic mean over directions.", "The distance to the next band is the least at one k-point, among the states within 0.1 eV of the edge.", "Spin–orbit coupling on its heavy atoms can change the masses markedly.", "Coordinates of k are in the reciprocal axes of the conventional cell.", "The remaining notes are on the crystal's structure and ground state.", "Without spin–orbit coupling, the gap in r²SCAN of a compound of Pb, Bi or Po can be far wider than the real one, as it is in PbTe and Bi₂Te₃.", "With spin–orbit coupling a gap in r²SCAN is usually too narrow, so it needn't be nearer the real one than the gap without."], "structure": {"cell": {"a": 6.527, "b": 3.996, "c": 7.701, "beta": 105.68}, "sites": [["Y", "2e", 0.184, 0.25, 0.4258], ["Bi", "2e", 0.1883, 0.25, 0.9098], ["O", "2e", 0.9809, 0.25, 0.6267], ["O", "2e", 0.9965, 0.25, 0.1214], ["Se", "2e", 0.5572, 0.25, 0.2901]], "relaxed_in": "r²SCAN", "starting_structure": "a calculated one from the Alexandria database"}, "values": {"electron_mass_mₑ": 0.64, "electron_masses_by_direction_mₑ": {"at 9° from [10−1]": 0.48, "along b": 0.54, "at 19° from [101]": 1.3}, "electron_density_of_states_mass_mₑ": 1.7, "effective_density_of_conduction_states_at_300_K_per_cm3": 5.7e+19, "conduction_bottom_at": "near k = (0.21, 0.37, 0.23)", "distance_to_the_next_conduction_band_eV": 0.46, "hole_mass_mₑ": 0.81, "hole_masses_by_direction_mₑ": {"at 19° from the normal to the ab plane": 0.39, "at 19° from a": 1.4, "along b": 2.7}, "hole_density_of_states_mass_mₑ": 1.2, "effective_density_of_valence_states_at_300_K_per_cm3": 3.3e+19, "valence_top_at": "zone-boundary point k = (0, 0, 0.5)", "distance_to_the_next_valence_band_eV": 0.13}, "ground_state": {"method": "r²SCAN", "program": "dft", "energy_above_hull_meV_per_atom": 82, "magnetic_order": "none"}, "run_times": {"this_property": ["r²SCAN single point with band energies, 2 runs (10 atoms, 50 k-points): 7 s (bands at 1 k-point) and 15 s (bands at 84 k-points) on 4 vCPUs (AMD EPYC).", "r²SCAN single point with band energies, 4 runs (10 atoms, 50 k-points): from 12 s (bands at 320 k-points) to 21 s (bands at 246 k-points) on 16 vCPUs (AMD EPYC), summing to 60 s.", "BoltzTraP2, band interpolation and Boltzmann transport (10 atoms, 5 bands, 569 irreducible k-points): 6 s on 4 vCPUs (AMD EPYC).", "Together these used 18 vCPU-minutes."]}}